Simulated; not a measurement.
{"material": "amorphous Si₈₇Ca₁₃ oxynitride with 43% N", "nominal_atomic_percent": {"Ca": 5.12, "N": 26.06, "O": 34.55, "Si": 34.26}, "how_its_cells_were_made": "The learned potential PET-MAD-S 1.6 cooled 6 melts of about 100 atoms (starting temperature 3800 to 4100 K) at 84 to 89 K/ps, with its pressure corrected to DFT's, to 45% of their starting temperature, and then to 300 K in a few ps. VASP, in r²SCAN+rVV10 without spin, then relaxed each glass's atoms and volume at 0 K. Springs kept the hot anions from pairing. So fast a quench leaves more disorder than a real glass has, and the composition may really crystallise or unmix.", "cell": "Number 4 of 6. One cell's values scatter about the glass's.", "atoms_in_the_cell": {"Ca": 5, "N": 26, "O": 36, "Si": 35}, "structure": {"method": "A learned potential's quench, last relaxed in r²SCAN+rVV10 by our DFT code.", "cubic_cell_side_angstrom": 11.119, "positions_angstrom": {"Ca": [[5.33, 4.15, 7.42], [9.08, 7.6, 1.93], [7.21, 6.19, 5.0], [9.76, 8.81, 7.46], [3.65, 9.59, 10.45]], "N": [[4.85, 5.74, 0.62], [9.79, 5.14, 8.75], [10.48, 3.04, 3.0], [9.14, 1.4, 1.07], [1.04, 9.26, 10.98], [4.76, 10.4, 5.98], [2.91, 7.44, 10.71], [0.89, 3.77, 5.25], [0.61, 6.41, 4.51], [0.05, 3.58, 10.73], [6.64, 3.78, 5.17], [2.68, 6.67, 2.51], [9.46, 2.24, 9.71], [0.19, 5.46, 1.82], [9.3, 0.5, 3.38], [5.53, 9.63, 3.3], [2.11, 2.13, 3.05], [1.03, 5.67, 7.22], [5.71, 8.37, 1.19], [7.89, 3.2, 7.65], [0.55, 6.18, 10.27], [6.89, 1.13, 5.84], [9.24, 5.69, 3.64], [7.15, 5.79, 7.48], [9.37, 2.32, 5.57], [5.39, 10.22, 8.69]], "O": [[4.01, 1.92, 5.4], [6.72, 4.0, 11.1], [0.57, 1.34, 0.67], [7.45, 7.72, 3.34], [5.1, 6.87, 3.75], [5.0, 1.63, 7.62], [6.5, 4.66, 2.6], [0.39, 1.17, 4.79], [9.44, 10.73, 5.88], [4.15, 0.99, 9.97], [6.7, 1.51, 9.57], [6.02, 7.15, 9.73], [9.59, 4.83, 6.17], [2.4, 4.85, 0.54], [8.42, 0.48, 7.99], [9.35, 7.38, 5.8], [3.06, 5.85, 5.15], [3.34, 8.55, 4.51], [4.64, 4.14, 9.4], [7.62, 10.23, 1.62], [7.23, 9.67, 6.6], [0.47, 7.88, 8.66], [7.58, 2.43, 3.02], [8.17, 8.07, 8.63], [4.96, 2.51, 3.2], [1.15, 10.6, 2.34], [3.59, 0.1, 3.7], [7.44, 6.37, 0.78], [5.66, 7.89, 7.29], [4.53, 2.88, 0.65], [0.31, 8.08, 2.36], [8.89, 4.28, 1.41], [9.98, 9.76, 1.36], [3.02, 0.65, 1.03], [11.03, 3.02, 7.74], [5.42, 0.2, 0.93]], "Si": [[1.5, 5.45, 5.66], [9.09, 2.06, 2.65], [7.37, 4.78, 1.22], [3.48, 6.98, 4.0], [10.35, 2.09, 0.07], [5.97, 6.97, 0.19], [9.93, 0.82, 4.9], [6.03, 10.05, 1.7], [10.06, 6.25, 4.98], [1.28, 7.76, 10.25], [5.96, 8.01, 2.93], [0.21, 6.17, 8.57], [5.39, 0.74, 8.95], [10.41, 3.58, 9.17], [0.98, 6.64, 2.82], [7.94, 11.08, 6.53], [4.34, 1.33, 0.42], [5.07, 4.19, 10.91], [6.35, 3.34, 3.57], [1.65, 0.93, 1.81], [10.6, 3.44, 6.23], [5.68, 9.51, 7.21], [8.1, 1.87, 8.8], [7.69, 2.69, 5.95], [3.65, 1.73, 3.81], [10.01, 4.66, 2.58], [3.22, 6.27, 0.76], [9.03, 10.97, 1.82], [0.5, 9.43, 1.39], [5.15, 0.97, 6.14], [0.75, 2.6, 3.99], [0.8, 4.95, 0.27], [8.51, 4.87, 7.67], [6.86, 7.25, 8.31], [4.27, 9.92, 4.4]]}}, "density": {"method": "The volume that VASP's r²SCAN+rVV10 gave after the learned potential's quench.", "known_error": "It was 4% from the measured density (root mean square) in 45 oxide glasses and dense films.", "g_per_cm3": 2.57}, "thermal_conductivity": {"method": "Calculated by the harmonic theory of Allen and Feldman, in r²SCAN+rVV10 without spin, by our plane-wave PAW DFT code. That relaxed the cell's atoms again at its volume, to 0.003 eV/Å, and found its force constants by perturbation theory, at 500 eV and Γ. They were interpolated to 4×4×4 wavevectors, with the long-ranged forces of the Born charges. A mode's diffusivity sums its couplings to the others by the heat flux, and we gave that sum's delta function a Gaussian's standard deviation of 1.6 meV, which is four spacings of the lower half of the modes. The modes have Bose–Einstein statistics, and the structure is frozen at every temperature. Anharmonicity, the long free paths of sound waves, any electrons' heat and a film's interfaces are left out.", "known_error": "It usually reads low, and it failed its check on films. For about 55 bulk oxide glasses at room temperature, it gave a median 0.8 of the measured value, and 0.65 to 1.1 for eight in ten. About a quarter of those were measured as diffusivities, which we multiplied by our own heat capacities. For 19 oxide and nitride films the median was 0.8 too, but that range was 0.5 to 1.6, and it predicted the changes between one laboratory's films no better than assuming none. In–Zn and In–Ga–Zn oxides read 0.45 to 0.75, and no oxide of Hf or Zr could be checked. Other temperatures are nearly unchecked, and the cold values can be much lower still, as Si₃N₄'s was at 100 K.", "at_300_k_w_per_m_k": 0.899, "along_x_y_and_z_at_300_k_w_per_m_k": [0.888, 0.906, 0.902], "by_temperature_w_per_m_k": {"100 K": 0.38, "150 K": 0.571, "200 K": 0.713, "250 K": 0.818, "300 K": 0.899, "400 K": 1.01, "500 K": 1.08, "600 K": 1.12}}, "dielectric_response": {"method": "Perturbation theory in r²SCAN+rVV10 by our DFT code, on a shifted 2×2×2 mesh, with the ions' part from the harmonic modes at Γ. One soft mode can dominate that part in a cell.", "known_error": "These weren't themselves checked against measurements. In 356 oxide cells both constants were a median 2% above those of a method in VASP, whose static constant erred by about 25% against measured oxides. That one was 1.6 to 1.8 times too high for five of nine films with much La or Zr, and only 0.4 to 0.6 of the four highest measured constants, those of Nb₂O₅, SrTa₂O₆, LaLuO₃ and a bismuth borate.", "electronic_dielectric_constant": 2.87, "static_dielectric_constant": 6.46, "mean_born_charges_e": {"Ca": 2.38, "N": -2.15, "O": -1.81, "Si": 3.12}}, "run_times": ["r²SCAN+rVV10 relaxation, perturbation theory with a field and Allen–Feldman sums in our DFT code (102 atoms): 468 s on 16 vCPUs (AMD EPYC)."]}